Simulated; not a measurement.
{"formula": "ZnPdPt2O6", "space_group": "Cmmm", "property": "elastic stiffness", "method": {"name": "r²SCAN, from the stresses under strains of about 1% with the atoms relaxed, at 0 K", "program": "dft", "known_error": "In our tests of r²SCAN on semiconductors and insulators without moments, the bulk modulus was typically 6% from the measured one (167 crystals), and the shear modulus 4%, mostly too high (57)."}, "notes": ["The constants are the independent ones, in Voigt's notation, with x along a and y in the plane of a and b.", "The first three moduli are a polycrystal's, as Hill's means of Reuss's and Voigt's bounds, and they give the sound speeds and the Debye temperature. The hydrostatic bulk modulus is a single crystal's, in the limit of zero pressure. The minimum conductivity is Cahill's estimate of what vibrations alone would carry in the same solid fully disordered, at high temperature, and isn't the crystal's.", "An elastically stable crystal can still have unstable vibrations.", "The values leave out spin–orbit coupling.", "The remaining notes are on the crystal's structure and ground state.", "The gap of an oxide of Zn, Cd, In or tetravalent Sn in r²SCAN is often half the real one."], "caution": "Some of these results are doubtful; see the notes after them.", "values": {"bulk_modulus_GPa": 216, "shear_modulus_GPa": 60.1, "young_modulus_GPa": 165, "poisson_ratio": 0.37, "elastically_stable": true, "elastic_constants_GPa": {"C11": 352, "C12": 152, "C13": 127, "C22": 365, "C23": 153, "C33": 368, "C44": 11.7, "C55": 68.0, "C66": 108}, "density_g_per_cm3": 9.8, "hydrostatic_bulk_modulus_GPa": 216, "bulk_modulus_bounds_GPa": [216, 217], "shear_modulus_bounds_GPa": [39.1, 81.1], "universal_anisotropy_index": 5.4, "bulk_over_shear_modulus": 3.6, "young_moduli_along_x_y_z_GPa": [276, 269, 289], "linear_compressibilities_along_x_y_z_per_TPa": [1.68, 1.38, 1.56], "longitudinal_sound_speed_km_per_s": 5.5, "transverse_sound_speed_km_per_s": 2.48, "mean_sound_speed_km_per_s": 2.79, "debye_temperature_K": 372, "minimum_lattice_thermal_conductivity_W_per_m_K": 1.2}, "structure": {"cell": {"a": 7.097, "b": 9.95, "c": 3.156}, "sites": [["Zn", "2a", 0, 0, 0], ["Pd", "2b", 0.5, 0, 0], ["Pt", "4f", 0.25, 0.25, 0.5], ["O", "4j", 0, 0.1494, 0.5], ["O", "8p", 0.2108, 0.3719, 0]], "relaxed_in": "r²SCAN", "starting_structure": "a calculated one, made by putting other elements into a structure from the Materials Project or the Crystallography Open Database and relaxing it with the learned potential PET-OMat"}, "ground_state": {"method": "r²SCAN", "program": "dft", "energy_above_hull_meV_per_atom": 0, "magnetic_order": "none"}, "notes_on_the_results": {"notes": ["The crystal is so anisotropic that its polycrystal's shear modulus, and what follows from that, is only a rough guide."]}, "run_times": {"this_property": ["r²SCAN relaxation in a fixed cell for the elastic constants, 4 runs (10 atoms, 150 k-points): from 4 s to 8 s (both of those: 4 steps) on 16 vCPUs, summing to 23 s.", "r²SCAN relaxation in a fixed cell for the elastic constants, 3 runs (10 atoms, 150 k-points): from 11 s (3 steps) to 16 s (4 steps) on 4 vCPUs, summing to 39 s.", "Together these used 8.7 vCPU-minutes."]}}